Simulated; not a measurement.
{"formula": "Mn4SiAsP2", "space_group": "Pmm2", "property": "magnetic ground state among collinear orders", "method": {"name": "r²SCAN", "program": "dft", "known_error": "On metals of V to Ni other than oxides and halides in our tests, it told rightly whether a magnet has a net moment or is an antiferromagnet in 82 of 96, made strong magnets' net moments 14% too large on average, and gave moments to 13 of 22 that have no magnetic order. Its competing phases and elements may have used any of our builds. Put on one zero, their energies agreed within 0.13 meV per atom in nine of ten, but about one magnetic run in fifty ended in another state."}, "notes": ["The moments are spins alone, and a site's is that within a sphere whose radius is about 0.4 of its atom's shortest bond.", "A label such as Mn1 counts that element's sites, in the structure's order.", "Plain r²SCAN's moments in the antiferromagnetic metals that we tested were about right where the measured ones are large, but 1 to 2 μB too high where those are about 2 μB or less. Plain r²SCAN also gives moments, small or large, to many metals that have no magnetic order.", "r²SCAN's large moments on Mn made several metals' volumes over 5% too large in our tests."], "caution": "Some of these results are doubtful; see the notes after them.", "values": {"magnetic_order": "antiferromagnetic", "kind_of_order_is_decided_in_this_method": true, "net_moment_μB_per_formula_unit": 0.0, "site_moments_μB": {"Mn1": [3.18, -3.18], "Mn2": [3.02, -3.02], "Si": [0.22, -0.22], "As": [0.15, -0.15], "P1": [0.03, -0.03], "P2": [0.04, -0.04]}, "list_of_orders": [{"order": "spins opposed in none of the Mn1–Mn1 pairs at 2.67 Å, all of the Mn2–Mn2 pairs at 2.76 Å, none of the Mn1–Mn2 pairs at 3.40 Å and none at 3.71 Å", "energy_meV_per_magnetic_atom": -17.7}, {"order": "the ground state's order (spins opposed in none of the Mn1–Mn1 pairs at 2.67 Å, none of the Mn2–Mn2 pairs at 2.76 Å, all of the Mn1–Mn2 pairs at 3.40 Å and none at 3.71 Å)", "energy_meV_per_magnetic_atom": -10.0}, {"order": "parallel spins", "energy_meV_per_magnetic_atom": 0}, {"order": "spins opposed in all of the Mn1–Mn1 pairs at 2.67 Å, none of the Mn2–Mn2 pairs at 2.76 Å, all of the Mn1–Mn2 pairs at 3.40 Å and none at 3.71 Å", "energy_meV_per_magnetic_atom": 19.0}]}, "structure": {"cell": {"a": 3.524, "b": 5.614, "c": 5.999}, "sites": [["Mn", "2g", 0, 0.2471, 0], ["Mn", "2h", 0.5, 0.2462, 0.455], ["Si", "1a", 0, 0, 0.6431], ["As", "1d", 0.5, 0.5, 0.8063], ["P", "1b", 0, 0.5, 0.3233], ["P", "1c", 0.5, 0, 0.1361]], "relaxed_in": "r²SCAN", "starting_structure": "a calculated one, made by putting other elements into a structure from the Materials Project or the Crystallography Open Database and relaxing it with the learned potential PET-OMat"}, "ground_state": {"method": "r²SCAN", "program": "dft", "energy_above_hull_meV_per_atom": 47}, "notes_on_the_results": {"notes": ["By their coarse meshes of k-points, the list's energies can be several meV off.", "The crystal's relaxation moved far from the starting structure.", "The crystal's relaxation began in space group Pm with 8 atoms in the primitive cell, and ended within 0.03 Å of the higher symmetry of space group Pmm2.", "Spins are parallel out to 2.85 Å, and opposed in all of the Mn1–Mn2 pairs at 3.25 Å and in none of the Mn1–Mn1 pairs at 3.52 Å. The spins form (001) layers 2.7 to 3.3 Å apart, two up and two down.", "This is the lowest state found from 40 collinear starts. The list's distances and energies, per Mn, are from rougher runs with fewer k-points, on the structure relaxed from parallel spins. With the two compared states relaxed and with the full k-points, this state lies 35 meV per Mn below parallel spins. The order that is lowest in the list ends 13.6 meV per Mn above this one. The list leaves out further states, from +12.4 up.", "This order ends lower than in the list, after a relaxation that strains the crystal by up to 2.9% and shifts atoms by up to 0.06 Å."]}}